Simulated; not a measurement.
{"formula": "Sr2Au3As", "space_group": "Fmmm", "property": "optical response and colour of a metal", "method": {"name": "r²SCAN", "program": "dft", "known_error": "In our tests on 21 metals, its reflectance near 633 nm missed the measured one by 4 percentage points in the median, but by 19 to 28 in copper, TiN and AuAl₂, and in an earlier test by 38 in VN."}, "notes": ["The spectrum is that of independent particles, without local fields or spin–orbit coupling. The free electrons' damping isn't calculated, but taken as 0.1 eV. The transitions between bands are smeared by 0.1 eV, and their lifetimes, which would smooth peaks and dips, are left out.", "A reflectance is a flat surface's at normal incidence, and the colour is that of its mirror reflection in daylight. They and ε are means over polarisations. The film is free-standing and has that mean ε, and the sunlight is AM1.5G. The sphere is far smaller than the wavelength, and a value for a range is a mean over photon energy.", "r²SCAN puts the filled d bands of Au too high, so any transitions from them begin too low, in a true metal by some tenths of an eV.", "The lowest plasmon is taken as the first energy at which ε₁ rises through zero with an ε₂ under 2, or under 5 if that zero is sharp. The strongest peak of energy loss can lie far higher. Over 8 eV ε₁ often grazes zero, so the plasmon can be many eV wide, and another zero could have counted. Its energy hasn't been tested against measurement."], "values": {"unscreened_plasma_energy_of_free_electrons_eV": 3.14, "least_unscreened_plasma_energy_over_polarisations_eV": 0.93, "polarisation_of_plasmon_and_onset": "along c", "lowest_plasmon_eV": 9.36, "interband_onset_eV": null, "reflectance_percent": {"450 nm": 43, "550 nm": 49, "633 nm": 52, "650 nm": 53}, "permittivity_at_633_nm": {"ε1": -0.23, "ε2": 15}, "interband_ε2": {"0.5 eV": 12, "0.75 eV": 19, "1 eV": 22, "1.25 eV": 21, "1.5 eV": 18, "2 eV": 14, "3 eV": 7.7, "5 eV": 5.1}, "plasmonic_quality_−ε1/ε2_at_633_nm": 0.02, "colour_CIELAB": {"L*": 75, "a*": 1, "b*": 6, "C*": 6}, "sunlight_absorbed_by_an_opaque_piece_percent": 51, "daylight_through_a_10_nm_film_percent": 37, "width_of_hyperbolic_range_eV": 0.12, "absorption_of_a_small_sphere_in_water_um2_per_um3": {"400 to 700 nm": 22, "700 to 1350 nm": 4.1}, "mean_interband_ε2_from_800_to_2500_nm": 19}, "structure": {"cell": {"a": 8.099, "b": 9.249, "c": 16.134}, "sites": [["Sr", "8f", 0.25, 0.25, 0.25], ["Sr", "8g", 0.2383, 0, 0], ["Au", "8i", 0, 0, 0.1707], ["Au", "16m", 0, 0.242, 0.4148], ["As", "8i", 0, 0, 0.3345]], "relaxed_in": "r²SCAN", "starting_structure": "a calculated one from the Alexandria database"}, "ground_state": {"method": "r²SCAN", "program": "dft", "energy_above_hull_meV_per_atom": 36, "magnetic_order": "none"}, "notes_on_the_results": {"notes": ["The free electrons' plasma energy is 3.14 eV (0.9 along a, 3.7 along b and 3.8 along c). The plasmon is given for light polarised along c, where the crystal conducts best. That polarisation's ε₁ first rises through zero at 0.74 eV, but with an ε₂ of 27 that is too damped to count as a plasmon. The lowest zero that is sharp, or has little loss, is the plasmon at 9.36 eV.", "Up to 8 eV, the mean ε₂ of the transitions between bands has a local peak of 23 at 1.1 eV. For light polarised along c, the ε₂ of the transitions between bands is already over 1 at 0.3 eV, the lowest energy that is looked at, so no onset is given. A clear window, in which it stays under 1 just above the plasmon, is looked for only where the plasmon lies under 5 eV.", "At 633 nm, by axis, ε is 9.0 + 14i along a, −4.7 + 20i along b and −4.9 + 12i along c. Depending on the polarisation, it reflects 43% along a, 59% along b and 55% along c, a contrast of 16 points.", "The absorption of a small sphere of it in water has no strong, clear peak between 0.5 and 5 eV, but rises to 63 μm² per μm³ by 5 eV. The sphere's plasmon needs ε₁ near −3.5 and a small ε₂.", "From 0.33 eV to 0.45 eV the crystal is hyperbolic: ε₁ is negative for one polarisation and positive for another, and in both larger in size than ε₂. The loss matters least at 0.39 eV, where ε is 6.8 + 4.0i along a, −42 + 30i along b and −52 + 32i along c. Its lower end is set by the positive ε₁, and just beyond it ε is 4.8 + 4.9i along a. Its upper end is set by the negative ε₁, and just beyond it ε is −26 + 28i along c."]}, "run_times": {"this_property": ["r²SCAN single point with independent-particle optics (12 atoms, 192 k-points, 48-point k-mesh for the optics, 197 bands, k·p interpolation between the k-points): 3.7 min on 4 vCPUs (Intel Xeon)."]}}